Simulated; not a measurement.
{"formula": "Fr2NiCl5", "space_group": "P4/mmm", "property": "effective masses", "method": {"name": "r²SCAN+U+rVV10 without spin–orbit coupling or phonons, as the bare bands' conductivity masses, averaged over each edge's carriers at 300 K", "program": "The DFT code and BoltzTraP2 26.3.1"}, "notes": ["A carrier's mass is the harmonic mean over directions.", "The distance to the next band is the least at one k-point, among the states within 0.1 eV of the edge.", "The moments are held in their order, which a real crystal may have lost at 300 K. Another order, even of nearly the same energy, can halve or double a heavy mass.", "Values are capped at 50 mₑ. A heavier mass is only rough, and the interpolation's noise can make it far too light.", "These masses can depend strongly on the U, and with the same U two codes differed by a quarter in one of our tests. Real carriers in such a crystal may hop as small polarons, which are left out.", "The remaining notes are on the crystal's structure and ground state.", "Nearly all the compounds of Fr from which the hull is built are copies of like elements' compounds, so a missing competing phase is likelier than usual.", "In our tests on five chlorides and bromides, the gap in r²SCAN with a U was up to 1.5 eV too narrow.", "r²SCAN+U+rVV10 can choose the wrong magnetic order, or give one to a crystal that really has none."], "caution": "Some of these results are doubtful; see the notes after them.", "structure": {"cell": {"a": 7.155, "c": 5.113}, "sites": [["Fr", "2e", 0, 0.5, 0.5], ["Ni", "1a", 0, 0, 0], ["Cl", "1b", 0, 0, 0.5], ["Cl", "4j", 0.2222, 0.2222, 0]], "relaxed_in": "r²SCAN+U+rVV10 (U = 2.4 eV on Ni)", "starting_structure": "a guess, made by putting other elements into another crystal's structure, with its cell estimated from like compounds, by learned potentials and a fit to DFT's volumes"}, "values": {"electron_mass_mₑ": 11, "electron_masses_by_direction_mₑ": {"in the ab plane": 7.6, "along c": "over 50"}, "electron_density_of_states_mass_mₑ": 8.5, "effective_density_of_conduction_states_at_300_K_per_cm3": 6.2e+20, "distance_to_the_next_conduction_band_of_its_spin_eV": 1.55, "hole_mass_mₑ": 3.2, "hole_masses_by_direction_mₑ": {"in the ab plane": 3.1, "along c": 3.3}, "hole_density_of_states_mass_mₑ": 7.2, "effective_density_of_valence_states_at_300_K_per_cm3": 4.8e+20, "distance_to_the_next_valence_band_of_its_spin_eV": 0.0}, "ground_state": {"method": "r²SCAN+U+rVV10", "program": "dft", "energy_above_hull_meV_per_atom": 85, "magnetic_order": "antiferromagnetic"}, "notes_on_the_results": {"notes": ["Electrons: 7.58 mₑ in the ab plane and 250 along c, with a harmonic mean of 11.2. Their density-of-states mass, with all bands and valleys, is 8.46 mₑ. At the edge's own wavevector, the next band of its spin lies 1.64 eV higher. Among the states within 0.1 eV of the edge, that vertical distance falls to about 1.55 eV.", "The gap of these bands, 0.72 eV, is well under HSE06's, 1.72, but HSE06 can overstate the gaps of such compounds, so either may be the nearer.", "The magnetic cell is twice as large as the crystal's primitive cell. That folds the bands, so the next band can be the same one, brought from another wavevector."], "on_the_method": {"known_error": "We have no test on magnets or on bands as narrow as its electrons' and holes', whose masses depend strongly on the functional and the U, and whose real carriers often hop as small polarons."}}, "run_times": {"this_property": ["r²SCAN+U+rVV10 single point with band energies, 6 runs (16 atoms, 72 k-points, spin-polarised): from 33 s (bands at 91 k-points) to 3.7 min (bands at 320 k-points) on 16 vCPUs, summing to 12 min.", "BoltzTraP2, band interpolation and Boltzmann transport (16 atoms, 16 bands, 474 irreducible k-points): 8 s on 4 vCPUs (AMD EPYC).", "Together these used 3.1 vCPU-hours."]}}